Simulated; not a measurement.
{"property": "formation energy and charge levels of a defect in a 2D semiconductor or insulator", "host": "monolayer GaSe (GaSe type)", "formula": "GaSe", "defect": "an adatom of Sn", "symbol": "Sn_ad", "series": ["Adatoms on monolayer GaSe, with what is put in changing", "Monolayers with Sn as an adatom, with the host changing"], "method": "Plane-wave PAW DFT in our DFT code, on a free-standing monolayer that repeats only in its plane, with no symmetry and no vibrations. r²SCAN+rVV10 made 121 rough relaxations in a cell of 48 sites at one k-point, from different sites, remade bonds, random moves and net spins, and from the lowest neutral shapes among 120 relaxations in a learned potential. The search had no starts from the learned potential PET-MAD. In 3,051 other cases its starts gave a neutral form over 0.1 eV (4% of a typical gap) below the other first starts' in 1.0%, and such a form of another defect in 2.4%. That test covered only neutral states. r²SCAN+rVV10 relaxed the lowest few at each charge in the main cell of 144 sites at Γ, and HSE06, which has no dispersion here, relaxed the lowest few of those, and each charge's shape at the next. r²SCAN+rVV10 also tried HSE06's lowest. rev-vdW-DF2 relaxed only r²SCAN+rVV10's lowest, or failing that HSE06's. Each of these three functionals has its own lattice, which is held. Forces were brought under 0.025 eV/Å. The charges from −2 to +2 were tried. The screened hybrid is a single point on HSE06's structure. It is r²SCAN with a share of exact exchange that follows the sheet's calculated screening, from 13% at short range to 100% at long range. Spin–orbit coupling is only in the values that name it, which are single points with any moment along the normal. Each listed charge's lowest state in the main cell was tested by our DFT code's search for lower electronic states. A charged cell is corrected to a lone defect by our own form of the dielectric-slab correction (after Komsa and others, Phys. Rev. X 4, 031044), with r²SCAN+rVV10's static polarisabilities and the far atoms' potentials.", "lab_check_and_known_error": "This kind missed its lab check for levels, sites and ionisation energies, and passed it for the type of doping. The levels were measured by tunnelling in Mo and W dichalcogenides on substrates, while these sheets are free, and are themselves uncertain by 0.1 to 0.35 eV. With spin–orbit shifts added, HSE06's one-electron levels missed 21 measured depths by 0.30 eV on average (14% of the gap, against a mark of 10%), mostly by being shallower, and ordered 87% of clearly different pairs rightly. Its charge transition levels missed 12 by 0.29 eV (15%), the screened hybrid's by 0.27 (14%), and both ordered only 55% rightly. HSE06 had the measured type of doping in 24 of 26 cases, and the site, shape or spin in 10 of 14, some of them measured on thicker crystals, and two hosts' ionisation energies missed by 3% on average. Before doubtful measurements were set aside those were 25 of 29, 10 of 15 and, for three hosts, 6%. No formation energy was checked against a measurement. In r²SCAN+rVV10, and mostly in Mo and W dichalcogenides, a cell about twice as large moved formation energies and levels by 0.02 eV on average (under 1% of the mean energy or gap), though a shallow carrier's can move by 0.2. In that functional VASP repeated 49 formation energies to 0.02 eV on average (0.7% of their mean size), and 99 levels to under 0.01 eV (0.3% of the gap). In 59 cases from across this kind, a search with three times the starts found an HSE06 state that was over 0.1 eV lower (4% of a typical gap) at 10 of 195 charges, by up to 0.85 eV, though at none in a Mo or W dichalcogenide.", "definitions": "A defect counts as named while its guests stay near their sites and no other atom leaves its own by most of a bond. Other defects of the same atoms, such as swaps, weren't searched in full. Charge transition levels are thermodynamic, between the lowest shapes and spins found at each charge, and include the weakly screened energy of charging a sheet in vacuum. Of the band gaps, only the screened hybrid's and G₀W₀'s have that energy too, so a level just beyond another method's edge (a negative depth) can be inside a free sheet's gap. The screened hybrid's depths can be a few tenths of an eV too large, as its gap is mostly wider than G₀W₀'s and lacks spin–orbit coupling. A substrate or a dielectric would narrow the gap, and make donors and acceptors shallower. A carrier spreads over the cell if its mean weight on the outer half of the atoms is over 60% of that on all. A charge that is only such a carrier isn't counted, and a method that doesn't hold a charge has no value for its levels. A defect that is positive at mid-gap acts as a donor, and one that is negative as an acceptor, while a neutral one may still be a deep trap. There two charges are given where a level lies within 0.1 eV, and a neutral defect's spread carrier counts as given up. The screening length is 2π times the in-plane polarisability. One-electron levels are Kohn–Sham eigenvalues above that method's valence band, aligned by the far atoms with no charge correction. They're among the ten bands on either side of the last filled one, less those that spread over the cell. Without spin or spin–orbit coupling each holds two electrons. HSE06's solid reservoirs have r²SCAN+rVV10's cells, which are scaled to its own minimum unless they hold layers, chains or molecules. In a limit that is rich in one of the host's elements, the monolayer sets the other's, and no further compound is considered. A method in which the monolayer is unstable against its elements has no such limits. Heights count from the bent sheet, and nearest atoms are in Å from the defect's middle, with z along the normal. Moments are Hirshfeld's. A small v is a vacancy.", "notes": [], "host_values": {"lattice_constants_Å": {"HSE06": [3.776], "r²SCAN+rVV10": [3.751], "rev-vdW-DF2": [3.793]}, "bonds_in_HSE06_Å": {"Ga–Ga": [2.46], "Ga–Se": [2.47]}, "band_gap_eV": {"HSE06": 2.85, "screened hybrid": 3.74, "r²SCAN+rVV10": 2.59, "rev-vdW-DF2": 1.86, "r²SCAN+rVV10 with spin–orbit coupling": 2.57, "G₀W₀ from r²SCAN, on HSE06's structure": 3.68}, "valence_band_from_the_vacuum_eV": {"HSE06": -6.31, "screened hybrid": -6.79, "r²SCAN+rVV10": -6.08, "rev-vdW-DF2": -6.02, "r²SCAN+rVV10 with spin–orbit coupling": -6.06}, "static_screening_length_in_r²SCAN+rVV10_Å": 37.5, "carriers_trapped_by_the_perfect_sheet": {"about": "In the same cells and methods, the sheet with no defect was searched for a pair of holes or of electrons that traps itself, from joined atoms and broken bonds, and in HSE06 for a single carrier, from a few distortions. A positive depth means that they are lower trapped than in the band, and a negative one that the state is metastable. No barrier to trapping was calculated, and none of this was checked against a measurement.", "states": [{"carriers": "two electrons", "structure_in_HSE06": "One Ga lies 0.44 Å inwards and 0.91 Å sideways from a site of Ga, with 2 Ga at 2.42 and 2.65 Å and 2 Se at 2.49 Å. From it, that site's other neighbours are 1 Se at 3.48 Å. One Ga lies 0.45 Å inwards and 0.92 Å sideways from a site of Ga, with 2 Ga at 2.42 and 2.65 Å and 2 Se at 2.48 and 2.50 Å. From it, that site's other neighbours are 1 Se at 3.50 Å. Those two sites are 4.51 Å apart.", "transition": "(0/-2)", "below_the_conduction_band_eV": {"HSE06": -0.55, "screened hybrid": -0.11, "r²SCAN+rVV10": -0.57}}, {"carriers": "a hole", "structure_in_HSE06": "No bond is made or broken. The largest moment is 0.08 μB, on Se.", "transition": "(+1/0)", "above_the_valence_band_eV": {"HSE06": -0.27, "screened hybrid": 0.17}}, {"carriers": "two holes", "structure_in_HSE06": "Of the host's atoms, these have drawn apart: Ga–Ga from 2.46 to 4.26 Å.", "transition": "(+2/0)", "above_the_valence_band_eV": {"HSE06": -0.57, "screened hybrid": -0.21, "r²SCAN+rVV10": -0.91}}]}, "formation_energy_eV_per_formula_unit": {"HSE06": -1.42, "r²SCAN+rVV10": -1.26, "rev-vdW-DF2": -1.06}}, "formation_energy_when_neutral_eV": {"from α-Sn": {"HSE06": 2.62, "r²SCAN+rVV10": 2.61, "rev-vdW-DF2": 2.39}}, "energy_released_as_the_free_neutral_atom_joins_the_sheet_eV": {"HSE06": 0.54, "r²SCAN+rVV10": 0.85, "rev-vdW-DF2": 0.9}, "charge_with_the_Fermi_level_at_mid_gap": {"HSE06": "+1", "screened hybrid": "+1", "r²SCAN+rVV10": "+1 or 0", "rev-vdW-DF2": "+1"}, "charges_stable_within_the_gap": {"HSE06": [2, 1, 0, -1], "screened hybrid": [2, 1, 0, -1]}, "charge_transition_levels": [{"transition": "(+2/+1)", "from_the_vacuum_eV": {"HSE06": -6.05, "screened hybrid": -6.19, "r²SCAN+rVV10": -6.1, "rev-vdW-DF2": -6.02, "r²SCAN+rVV10 with spin–orbit coupling": -6.12}, "above_the_valence_band_eV": {"HSE06": 0.27, "screened hybrid": 0.6, "r²SCAN+rVV10": -0.02, "rev-vdW-DF2": 0.0, "r²SCAN+rVV10 with spin–orbit coupling": -0.06}, "below_the_conduction_band_eV": {"HSE06": 2.58, "screened hybrid": 3.13, "r²SCAN+rVV10": 2.61, "rev-vdW-DF2": 1.87, "r²SCAN+rVV10 with spin–orbit coupling": 2.63}}, {"transition": "(+1/0)", "from_the_vacuum_eV": {"HSE06": -4.67, "screened hybrid": -4.77, "r²SCAN+rVV10": -4.73, "rev-vdW-DF2": -4.76, "r²SCAN+rVV10 with spin–orbit coupling": -4.73}, "above_the_valence_band_eV": {"HSE06": 1.65, "screened hybrid": 2.02, "r²SCAN+rVV10": 1.35, "rev-vdW-DF2": 1.26, "r²SCAN+rVV10 with spin–orbit coupling": 1.33}, "below_the_conduction_band_eV": {"HSE06": 1.2, "screened hybrid": 1.71, "r²SCAN+rVV10": 1.24, "rev-vdW-DF2": 0.6, "r²SCAN+rVV10 with spin–orbit coupling": 1.24}}, {"transition": "(0/-1)", "from_the_vacuum_eV": {"HSE06": -3.87, "screened hybrid": -3.87, "r²SCAN+rVV10": -3.87, "rev-vdW-DF2": -4.21, "r²SCAN+rVV10 with spin–orbit coupling": -3.87}, "above_the_valence_band_eV": {"HSE06": 2.44, "screened hybrid": 2.92, "r²SCAN+rVV10": 2.21, "rev-vdW-DF2": 1.81, "r²SCAN+rVV10 with spin–orbit coupling": 2.19}, "below_the_conduction_band_eV": {"HSE06": 0.4, "screened hybrid": 0.81, "r²SCAN+rVV10": 0.38, "rev-vdW-DF2": 0.06, "r²SCAN+rVV10 with spin–orbit coupling": 0.38}}, {"transition": "(-1/-2)", "caution": "Some of these results are doubtful; see the notes after them.", "from_the_vacuum_eV": {"HSE06": -2.95, "screened hybrid": -2.95, "r²SCAN+rVV10": -2.86, "rev-vdW-DF2": -3.21, "r²SCAN+rVV10 with spin–orbit coupling": -2.86}, "above_the_valence_band_eV": {"HSE06": 3.36, "screened hybrid": 3.84, "r²SCAN+rVV10": 3.22, "rev-vdW-DF2": 2.81, "r²SCAN+rVV10 with spin–orbit coupling": 3.2}, "below_the_conduction_band_eV": {"HSE06": -0.52, "screened hybrid": -0.1, "r²SCAN+rVV10": -0.63, "rev-vdW-DF2": -0.95, "r²SCAN+rVV10 with spin–orbit coupling": -0.63}, "notes_on_the_results": {"caution": ["In HSE06 and the screened hybrid the perfect sheet's own level for trapped electrons is deeper than this one or within 0.2 eV of it, so in this step the defect holds them little better, if at all. At the charge -2 the same atoms were 0.2 eV lower as another defect, in HSE06, which isn't counted."]}}], "agreement_of_the_methods": "HSE06, r²SCAN+rVV10 and rev-vdW-DF2 agree on the sign of the formation energy from the elements, and span 0.23 eV, or 9% of the largest. HSE06, screened hybrid, r²SCAN+rVV10 and rev-vdW-DF2 agree on its charge at mid-gap, though a level lies close to there. From the vacuum, the 4 functionals' (+2/+1) levels span 0.17 eV, or 6% of HSE06's gap. From the vacuum, the 4 functionals' (+1/0) levels span 0.10 eV, or 4% of HSE06's gap. From the vacuum, the 4 functionals' (0/-1) levels span 0.34 eV, or 12% of HSE06's gap. From the vacuum, the 4 functionals' (-1/-2) levels span 0.35 eV, or 12% of HSE06's gap.", "states": [{"charge": 2, "method": "HSE06", "net_spin_μB": 0, "structure": "One Sn lies 1.79 Å beyond the sheet's outer plane of atoms, in line with a site of Ga along the normal, with 3 Se at 2.81 Å.", "Bader_charges_e": ["Sn +1.07"], "one_electron_levels_in_the_gap_eV": {"HSE06": ["2.01 (×2): empty, 42% on Sn, 30% on Ga, 28% on Se", "2.26: empty, 35% on Ga, 34% on Sn, 31% on Se"], "r²SCAN+rVV10 with spin–orbit coupling": ["1.45 (×2): empty", "1.67 (×2): empty", "1.90 (×2): empty", "2.45 (×4): empty", "2.53 (×4): empty"]}, "charge_correction_eV": 3.14, "nearest_atoms": ["Sn 0.00 0.00 4.05", "Se 0.00 2.11 2.19", "Se 1.82 -1.06 2.19", "Se -1.83 -1.06 2.19", "Ga 0.00 0.00 0.84"], "next_states_found": [{"higher_by_eV": {"HSE06": 0.05}, "net_spin_μB": 0, "structure": "One Sn lies 1.75 Å beyond the sheet's outer plane of atoms, in a hollow, with 3 Se at 2.80 Å."}]}, {"charge": 1, "method": "HSE06", "net_spin_μB": 1, "structure": "One Sn lies 2.10 Å beyond the sheet's outer plane of atoms, bridging two atoms, with 2 Se at 2.84 Å.", "largest_moments_μB": ["Sn 0.77"], "Bader_charges_e": ["Sn +0.64"], "one_electron_levels_in_the_gap_eV": {"HSE06": ["0.92: up, filled, 72% on Sn, 18% on Se, 10% on Ga", "2.43: up, empty, 37% on Ga, 33% on Sn, 31% on Se", "2.53: up, empty, 38% on Ga, 35% on Sn, 27% on Se", "2.47: down, empty, 37% on Sn, 33% on Ga, 31% on Se", "2.63: down, empty, 36% on Ga, 34% on Sn, 31% on Se", "2.66: down, empty, 46% on Ga, 30% on Se, 25% on Sn"], "r²SCAN+rVV10 with spin–orbit coupling": ["0.85: filled", "1.96: empty", "2.07: empty", "2.14: empty", "2.23: empty", "2.30: empty"]}, "charge_correction_eV": 0.81, "nearest_atoms": ["Sn 0.00 0.00 4.43", "Se -0.90 1.60 2.26", "Se 0.94 -1.58 2.26", "Ga -1.02 -0.59 1.08", "Se -2.83 -1.64 2.35", "Se 2.88 1.66 2.38"]}, {"charge": 0, "method": "HSE06", "net_spin_μB": 2, "structure": "One Sn lies 2.69 Å beyond the sheet's outer plane of atoms, in line with a site of Se along the normal, with 1 Se at 2.78 Å.", "largest_moments_μB": ["Sn 1.61", "Se 0.08"], "Bader_charges_e": ["Sn +0.07"], "one_electron_levels_in_the_gap_eV": {"HSE06": ["1.92 (×2): up, filled, 80% on Sn, 13% on Se, 7% on Ga"], "r²SCAN+rVV10 with spin–orbit coupling": ["1.62: filled", "1.87: filled", "2.52: empty"]}, "nearest_atoms": ["Sn 0.00 0.00 5.06", "Se -0.02 0.00 2.28", "Ga 1.93 1.12 1.21", "Ga -0.02 -2.26 1.21", "Ga -1.97 1.12 1.22"], "next_states_found": [{"higher_by_eV": {"HSE06": 0.08}, "net_spin_μB": 0, "structure": "One Ga lies 1.10 Å sideways from a site of Ga, with 2 Ga at 2.48 and 2.55 Å and 2 Se at 2.51 Å. From it, that site's other neighbours are 1 Se at 3.30 Å. One Sn lies 1.79 Å beyond the sheet's outer plane of atoms, in a hollow, with 3 Se at 2.69, 2.72 and 2.85 Å. Of the host's atoms, these have drawn apart: Ga–Se from 2.47 to 3.45 Å."}]}, {"charge": -1, "method": "HSE06", "net_spin_μB": 1, "structure": "One Ga lies 1.12 Å sideways from a site of Ga, with 2 Se at 2.46 and 2.53 Å and 2 Ga at 2.48 and 2.53 Å. From it, that site's other neighbours are 1 Se at 3.32 Å. One Sn lies 2.11 Å beyond the sheet's outer plane of atoms, bridging two atoms, with 2 Se at 2.71 Å. Of the host's atoms, these have drawn apart: Ga–Se from 2.47 to 3.47 Å. The sheet bends by 0.2 Å across the cell.", "largest_moments_μB": ["Sn 0.74"], "Bader_charges_e": ["Ga +0.56", "Sn +0.47"], "one_electron_levels_in_the_gap_eV": {"HSE06": ["0.06: up, filled, 63% on Se, 36% on Ga", "0.13: up, filled, 62% on Se, 35% on Ga", "1.00: up, filled, 57% on Ga, 37% on Se, 6% on Sn", "1.71: up, filled, 69% on Sn, 19% on Se, 13% on Ga", "0.08: down, filled, 63% on Se, 36% on Ga", "0.15: down, filled, 61% on Se, 34% on Ga, 5% on Sn", "1.02: down, filled, 58% on Ga, 37% on Se, 5% on Sn"], "r²SCAN+rVV10 with spin–orbit coupling": ["0.06 (×2): filled", "0.13 (×2): filled", "0.94 (×2): filled", "1.60: filled"]}, "charge_correction_eV": 0.72, "nearest_atoms": ["Ga 1.05 0.57 1.30", "Sn -1.45 -0.24 4.61", "Ga 0.43 -0.17 -0.98", "Se -1.49 -1.39 2.15", "Se -0.10 1.65 3.20", "Se 2.38 -1.26 2.43", "Ga 2.43 2.68 1.06", "Ga 4.30 -0.30 1.26", "Ga -1.51 2.80 1.51", "Ga 2.26 -3.46 1.31", "Se -3.57 1.83 2.46", "Se 4.37 1.88 2.37"], "next_states_found": [{"higher_by_eV": {"HSE06": 0.79}, "net_spin_μB": 1, "structure": "One Se lies 1.26 Å outwards and 1.30 Å sideways from a site of Se, with 1 Ga at 2.41 Å and 1 Sn at 2.51 Å. From it, that site's other neighbours are 1 Ga at 4.31 Å. One Ga lies 1.09 Å sideways from a site of Ga, with 2 Se at 2.44 and 2.52 Å and 2 Ga at 2.46 and 2.54 Å. One Sn lies 1.10 Å outwards and 1.20 Å sideways from a site of Se, with 2 Se at 2.51 and 2.67 Å and 1 Ga at 2.64 Å. Those two sites are 2.46 Å apart. Of the host's atoms, these have drawn apart: Ga–Se from 2.47 to 3.56 Å. The sheet bends by 0.3 Å across the cell."}]}, {"charge": -2, "method": "HSE06", "net_spin_μB": 0, "structure": "One Se lies 1.20 Å outwards and 1.24 Å sideways from a site of Se, with 1 Ga at 2.36 Å and 1 Sn at 2.58 Å. From it, that site's other neighbours are 1 Ga at 3.94 Å. One Se lies 0.60 Å outwards and 0.83 Å sideways from a site of Se, with 2 Ga at 2.42 and 2.45 Å and 1 Sn at 2.78 Å. From it, that site's other neighbours are 1 Ga at 3.60 Å. One Ga lies 1.05 Å sideways from a site of Ga, with 2 Se at 2.42 and 2.54 Å and 2 Ga at 2.47 and 2.53 Å. One Sn lies 1.52 Å outwards and 1.33 Å sideways from a site of Se, with 2 Se at 2.58 and 2.78 Å and 1 Ga at 2.67 Å. The sheet bends by 0.3 Å across the cell.", "Bader_charges_e": ["Se -0.81", "Se -0.80", "Ga +0.56", "Sn +0.57"], "one_electron_levels_in_the_gap_eV": {"HSE06": ["0.10: filled, 65% on Se, 35% on Ga", "0.20 (×2): filled, 70% on Se, 26% on Ga", "0.46: filled, 66% on Se, 22% on Ga, 12% on Sn", "0.91: filled, 51% on Ga, 38% on Se, 11% on Sn", "1.15: filled, 43% on Ga, 31% on Se, 26% on Sn"], "r²SCAN+rVV10 with spin–orbit coupling": ["0.09 (×2): filled", "0.19 (×2): filled", "0.27 (×2): filled", "0.51 (×2): filled", "0.85 (×2): filled", "1.09 (×2): filled"]}, "charge_correction_eV": 3.0, "nearest_atoms": ["Se -1.68 1.02 3.87", "Se 1.85 -0.61 3.15", "Ga 1.70 1.05 1.40", "Sn -0.63 -1.32 4.18", "Ga 0.78 0.89 -0.89", "Ga -2.97 1.02 1.89", "Ga -1.22 -2.27 1.75", "Ga 2.39 -2.36 1.52", "Ga 4.20 1.21 1.12", "Se 0.82 3.16 2.49", "Se -3.21 3.43 2.51", "Se 0.68 -3.83 2.45", "Ga 2.59 4.32 1.29", "Se 6.08 -0.06 2.33", "Ga -2.95 0.91 -0.64", "Ga -1.15 4.21 1.40", "Se 4.53 3.30 2.41", "Se -3.23 -3.60 2.58", "Se 4.43 -3.46 2.44"], "next_states_found": [{"higher_by_eV": {"HSE06": 0.22}, "net_spin_μB": 0, "structure": "One Se lies 0.65 Å outwards and 1.13 Å sideways from a site of Se, with 2 Ga at 2.40 and 2.46 Å and 1 Sn at 2.72 Å. From it, that site's other neighbours are 1 Ga at 3.75 Å. One Se lies 0.68 Å outwards and 0.80 Å sideways from a site of Se, with 2 Ga at 2.44 and 2.46 Å and 1 Sn at 2.75 Å. From it, that site's other neighbours are 1 Ga at 3.53 Å. One Sn lies 1.44 Å beyond the sheet's outer plane of atoms, in a hollow, with 1 Ga at 2.64 Å and 2 Se at 2.72 and 2.75 Å. Those two sites are 3.77 Å apart, in one plane of atoms. Of the host's atoms, these have drawn together: Ga–Ga from 3.78 to 2.57 Å. Of the host's atoms, these have drawn apart: Ga–Se from 2.47 to 3.24 Å. The sheet bends by 0.3 Å across the cell."}]}], "lowest_neutral_shapes_of_the_search": [{"method": "r²SCAN+rVV10, roughly, in the small cell", "above_the_lowest_eV": 0.0, "net_spin_μB": 2, "structure": "One Sn lies 2.62 Å beyond the sheet's outer plane of atoms, in line with a site of Se along the normal, with 1 Se at 2.74 Å."}, {"method": "r²SCAN+rVV10, roughly, in the small cell", "above_the_lowest_eV": 0.18, "net_spin_μB": 0, "structure": "One Ga lies 0.06 Å inwards and 1.06 Å sideways from a site of Ga, with 2 Ga at 2.46 and 2.54 Å and 2 Se at 2.50 and 2.52 Å. From it, that site's other neighbours are 1 Se at 3.21 Å. One Sn lies 1.77 Å beyond the sheet's outer plane of atoms, in a hollow, with 3 Se at 2.71 (×2) and 2.83 Å. Of the host's atoms, these have drawn apart: Ga–Se from 2.46 to 3.38 Å."}, {"method": "r²SCAN+rVV10, roughly, in the small cell", "above_the_lowest_eV": 0.43, "net_spin_μB": 0, "structure": "One Sn lies 1.98 Å beyond the sheet's outer plane of atoms, bridging two atoms, with 2 Se at 2.79 Å."}, {"method": "r²SCAN+rVV10, roughly, in the small cell", "above_the_lowest_eV": 0.43, "net_spin_μB": 0, "structure": "One Se lies 0.68 Å outwards and 1.07 Å sideways from a site of Se, with 2 Ga at 2.48 Å and 1 Sn at 2.63 Å. From it, that site's other neighbours are 1 Ga at 3.68 Å. One Sn lies 1.39 Å beyond the sheet's outer plane of atoms, bridging two atoms, with 1 Ga at 2.61 Å and 1 Se at 2.63 Å."}], "run_times": ["r²SCAN+rVV10 single point in our DFT code (48 atoms): 17 s on 4 vCPUs (AMD EPYC).", "r²SCAN+rVV10 rough relaxations of the search, up to eight in turn, in our DFT code, 22 runs (49 atoms): 66 to 3,764 s each on 4 vCPUs (AMD EPYC 9755).", "relaxations with a learned potential, and not DFT (49 atoms): 3 s on one shared H100.", "r²SCAN+rVV10 single point in our DFT code, 7 runs (144 to 145 atoms): 64 to 345 s each on 16 vCPUs (AMD EPYC, AMD EPYC 9755).", "r²SCAN+rVV10 relaxation in our DFT code, 10 runs (145 atoms): 235 to 592 s each on 16 vCPUs (AMD EPYC 9755).", "HSE06 single point in our DFT code (144 atoms): 14 s on one H200.", "HSE06 relaxation in our DFT code, 16 runs (145 atoms): 14 to 61 s each on one H100.", "HSE06 search for a lower electronic state in our DFT code, 7 runs (145 atoms): 42 to 67 s each on one H100.", "r²SCAN+rVV10 search for a lower electronic state in our DFT code, 7 runs (145 atoms): 430 to 629 s each on 16 vCPUs (AMD EPYC 9755).", "screened hybrid single point in our DFT code (144 atoms): 48 s on one H200.", "screened hybrid single point with a search for a lower electronic state in our DFT code, 5 runs (145 atoms): 60 to 160 s each on one H100.", "rev-vdW-DF2 single point in our DFT code (144 atoms): 47 s on 16 vCPUs (AMD EPYC).", "rev-vdW-DF2 relaxation with a search for a lower electronic state in our DFT code, 5 runs (145 atoms): 196 to 784 s each on 16 vCPUs (AMD EPYC 9755).", "r²SCAN+rVV10 spin–orbit single point in our DFT code (144 atoms): 16 s on one H200.", "r²SCAN+rVV10 spin–orbit single point with a search for a lower electronic state in our DFT code, 5 runs (145 atoms): 17 to 61 s each on one H100."]}